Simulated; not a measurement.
{"formula": "TiO2", "space_group": "P4_2/mnm", "property": "core-level binding energy in X-ray photoemission", "of": {"line": "O 1s"}, "method": {"name": "HSE06 without the valence electrons' spin–orbit coupling, with a core electron taken out of one atom in a supercell of 48 atoms, and the valence electrons relaxed (ΔSCF)", "program": "dft", "known_error": "In our tests without moments, this calculation in HSE06 missed 25 measured lines of B to Ti by 0.45 eV on average, mostly on the low side."}, "notes": ["The hole leaves the supercell charged. The DFT code adds 0.38 eV for its periodic images, with the electrons' permittivity of 6.6 to 7.8 that it gives in r²SCAN.", "Counted from the valence band's top, an energy tells as much of that top as of the atom's charge, and a spectrum that is counted from the Fermi level would lie higher.", "The energies are the calculation's own, with no measured line to set their scale. In the supercell, the DFT code's search for a lower state of the electrons was off. Satellites, vibrations and surfaces are left out.", "The remaining notes are on the crystal's structure and ground state.", "A real form can lie above another if it is made at high pressure or temperature. DFT can also misrank two forms, as r²SCAN puts rutile above anatase, and hcp Co above bcc.", "The gap in r²SCAN is typically 20 to 30% too narrow, by our tests."], "structure": {"cell": {"a": 4.597, "c": 2.954}, "sites": [["Ti", "2a", 0, 0, 0], ["O", "4f", 0.3046, 0.3046, 0]], "relaxed_in": "r²SCAN", "starting_structure": "a measured one from the Crystallography Open Database"}, "values": {"binding_energy_from_the_valence_band_top_eV": 526.69, "counted_from": "the valence band's top"}, "ground_state": {"method": "r²SCAN", "program": "dft", "energy_above_hull_meV_per_atom": 14, "magnetic_order": "none"}, "notes_on_the_results": {"notes": ["The same calculation in plain r²SCAN gives 528.01 eV. Part of that difference is the core's own, and alike in all of the element's crystals.", "The remaining notes are on the crystal's structure and ground state.", "The crystal lies 14 meV per atom above another structure of this formula, a measured one (COD 7206075) in space group I4_1/amd."]}, "run_times": {"this_property": ["HSE06 single point (6 atoms, 64 k-points): 4 s on 16 vCPUs (AMD EPYC).", "r²SCAN DFPT permittivity and Born charges with their ground state (6 atoms, 300 k-points, further k-points of its own for the field's response): 8 s on 4 vCPUs (AMD EPYC).", "pydefect, image-charge correction: 2 s on 4 vCPUs (AMD EPYC).", "HSE06 ΔSCF core-level binding energy from a ground state and a spin-polarised core-hole run (48 atoms, 2×2×2 k-mesh): 5.5 min on 16 vCPUs (AMD EPYC).", "r²SCAN single point (6 atoms, 64 k-points): 4 s on 4 vCPUs (AMD EPYC).", "r²SCAN ΔSCF core-level binding energy from a ground state and a spin-polarised core-hole run (48 atoms, 2×2×2 k-mesh): 20 s on 16 vCPUs (AMD EPYC).", "Together these used 96 vCPU-minutes."]}}